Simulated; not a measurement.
{"material": "amorphous Zr₆₆Al₂₁Ta₁₃ oxide", "family": "amorphous high-κ oxides", "design": {"base": "Zr", "second": "Ta", "second_percent": 13, "third": "Al", "third_percent": 21, "fourth": null, "fourth_percent": 0, "nitrogen": 0}, "nominal_atomic_percent": {"Al": 7.09, "O": 66.22, "Ta": 4.39, "Zr": 22.3}, "method": "One cell of this glass, which learned potentials quenched from the melt and DFT then relaxed. One cell's values scatter about the glass's. Springs kept the hot anions from pairing. So fast a quench leaves more disorder than a real glass has, and the composition may really crystallise or unmix. VASP then calculated the cells in r²SCAN+rVV10 at one k-point, without spin. A cell counts as relaxed if no force is over 0.15 eV/Å. A learned potential proposes how the ions follow a strain or a field, and directions in which it slides are pinned. That can leave one cell's modulus a fifth too high. The moduli are Voigt's averages, an upper bound. Neighbours are counted within 1.32 times the cation's usual distance to its three nearest anions, and their means are over the cations. The mean bond length averages each kind of bond's median. The formation energy is from the elements' crystals and molecules, whose runs had their own cutoff and k-meshes, with no correction. The electrons' responses are plain r²SCAN's. The spectrum is of independent electrons on a finer mesh, with the empty bands raised by HSE06's shift. Tauc's line is fitted where α is 30,000 to 200,000 per cm, and no gap is given where it ends well below the cells' lowest transitions. The index is at 633 nm, from ε∞ in a finite field, with that spectrum's dispersion.", "check_against_measurements": {"summary": "Against measurements on dense films and bulk glasses of oxides and oxynitrides, this method's mean error, and its root-mean-square error in a change, were: density 1% low and 5% (45 cases); Young's modulus 18% low and 21% (29 cases); index 1% high and 3% (34 cases); dielectric constant κ 3% low and 37% (76 cases); Tauc gap 13% low and 23% (31 cases, and 1 with no value). Over amorphous materials of all sorts, they were 1% high and 2% for 50 bond lengths, and 1% high and 13% for 53 coordination numbers. No formation energy or thermal conductivity was compared.", "properties": {"density": {"bar": "met", "least_change_taken_as_resolved": "12%"}, "Young's modulus": {"bar": "missed, with an error in a change of 21% (23% among films), against a bar of 11% and 64% for predicting no change", "least_change_taken_as_resolved": "26%"}, "refractive index": {"bar": "missed, with an error in a change of 4.1% among films, against a bar of 3.5% and 19% for predicting no change", "least_change_taken_as_resolved": "7%"}, "dielectric constant κ": {"bar": "missed, with an error in a change of 37% (45% among films), against a bar of 15% and 90% for predicting no change", "least_change_taken_as_resolved": "57%"}, "Tauc gap": {"bar": "missed, with an error in a change of 23%, against a bar of 9% and 39% for predicting no change", "least_change_taken_as_resolved": "26%"}, "mean bond length": {"bar": "missed, with an error in a change of 2.7% among films, against a bar of 2% and 22% for predicting no change", "least_change_taken_as_resolved": "4%"}, "mean coordination number": {"bar": "missed, with an error in a change of 13% (15% among films), against a bar of 10% and 69% for predicting no change", "least_change_taken_as_resolved": "17%"}}}, "known_limit": "In the comparison with measurements, five of nine films with much La or Zr had a calculated κ of 1.6 to 1.8 times the measured one, though two of LaLuO₃ had a third too little. So a rise in κ that comes from adding either may not be real.", "atoms_in_the_cell": {"Al": 6, "O": 65, "Ta": 4, "Zr": 23}, "density_g_per_cm3": 5.674, "youngs_modulus_gpa": 152.672, "mean_coordination": 6.303, "mean_bond_length_angstrom": 2.086, "formation_energy_ev_per_atom": -3.514, "bulk_modulus_gpa": 146.396, "shear_modulus_gpa": 57.56, "failures": [], "structure_from_the_learned_potential": {"cubic_cell_side_angstrom": 10.573, "positions_angstrom": {"Al": [[0.855, 8.542, 2.057], [3.537, 7.701, 3.368], [5.653, 1.348, 1.137], [7.902, 2.109, 9.358], [0.999, 10.166, 10.439], [4.488, 6.491, 9.255]], "O": [[3.801, 9.626, 3.196], [5.009, 10.002, 7.622], [10.017, 10.215, 6.106], [8.185, 5.316, 6.078], [10.483, 4.213, 2.003], [7.043, 0.795, 8.413], [2.868, 6.38, 10.068], [8.629, 3.383, 0.128], [3.236, 1.548, 9.198], [0.567, 4.038, 10.238], [0.339, 6.669, 9.881], [10.167, 9.241, 0.804], [7.824, 8.547, 2.476], [8.404, 0.931, 0.172], [0.055, 4.093, 7.759], [7.794, 3.781, 8.452], [5.359, 2.84, 7.608], [6.288, 0.131, 4.88], [8.409, 2.965, 2.853], [3.984, 1.001, 1.603], [2.286, 4.829, 2.416], [5.403, 7.763, 10.079], [9.527, 1.849, 8.338], [6.404, 6.604, 7.558], [3.781, 7.266, 7.833], [10.326, 5.368, 4.28], [10.515, 8.793, 3.56], [0.676, 1.331, 10.399], [1.982, 9.093, 6.966], [0.071, 2.712, 5.286], [5.823, 2.825, 5.177], [1.492, 6.555, 7.073], [2.146, 7.666, 4.607], [3.86, 1.233, 6.24], [9.379, 6.501, 8.002], [7.723, 8.838, 0.04], [8.231, 6.181, 10.473], [3.658, 3.727, 0.477], [1.139, 2.066, 2.602], [1.285, 1.279, 7.327], [1.792, 10.099, 1.565], [3.241, 2.84, 3.937], [6.755, 0.444, 2.334], [0.013, 6.906, 1.954], [8.04, 8.792, 8.108], [5.489, 10.368, 0.116], [2.897, 3.679, 8.028], [5.204, 8.062, 2.155], [9.518, 0.663, 2.565], [1.665, 10.531, 4.637], [2.49, 7.72, 1.845], [2.669, 9.476, 9.762], [6.047, 2.428, 10.295], [5.886, 2.92, 2.357], [2.073, 4.679, 5.479], [7.531, 7.89, 4.781], [4.131, 5.971, 3.618], [4.687, 7.979, 4.976], [5.738, 5.358, 1.28], [8.081, 1.704, 5.854], [5.178, 4.907, 9.018], [7.872, 5.937, 2.572], [4.677, 5.023, 6.139], [9.981, 7.489, 5.656], [0.316, 9.159, 9.029]], "Ta": [[9.891, 1.48, 6.504], [4.393, 3.191, 9.435], [8.451, 10.191, 1.522], [0.83, 9.044, 5.346]], "Zr": [[10.117, 2.322, 1.334], [5.99, 1.114, 6.692], [3.362, 6.571, 5.955], [3.657, 3.303, 6.016], [3.009, 0.116, 7.701], [10.569, 5.464, 6.291], [9.292, 7.037, 3.625], [4.254, 4.401, 2.439], [1.86, 7.639, 8.734], [7.085, 1.907, 3.937], [1.054, 3.809, 3.738], [9.327, 8.019, 9.58], [6.787, 7.204, 1.119], [6.518, 4.655, 7.118], [6.031, 8.967, 3.918], [7.468, 4.231, 1.59], [9.402, 4.835, 9.297], [2.688, 0.897, 3.173], [7.978, 7.346, 6.649], [1.246, 5.634, 0.922], [6.323, 9.489, 9.081], [1.253, 2.651, 8.826], [3.841, 9.436, 1.054]]}}, "structure_relaxed_by_dft": {"cubic_cell_side_angstrom": 10.56, "positions_angstrom": {"Al": [[0.848, 8.535, 2.055], [3.525, 7.692, 3.352], [5.652, 1.346, 1.14], [7.888, 2.101, 9.352], [1.003, 10.152, 10.417], [4.479, 6.481, 9.247]], "O": [[3.775, 9.605, 3.194], [4.999, 9.985, 7.607], [9.988, 10.204, 6.097], [8.19, 5.31, 6.061], [10.45, 4.223, 1.989], [7.029, 0.79, 8.411], [2.866, 6.363, 10.06], [8.623, 3.372, 0.116], [3.242, 1.549, 9.183], [0.564, 4.025, 10.225], [0.332, 6.648, 9.861], [10.159, 9.227, 0.794], [7.813, 8.535, 2.474], [8.416, 0.932, 0.175], [0.047, 4.066, 7.74], [7.784, 3.768, 8.433], [5.353, 2.838, 7.601], [6.273, 0.138, 4.868], [8.407, 2.954, 2.835], [3.988, 0.988, 1.604], [2.284, 4.831, 2.409], [5.393, 7.75, 10.072], [9.502, 1.831, 8.34], [6.401, 6.602, 7.547], [3.778, 7.26, 7.826], [10.32, 5.375, 4.261], [10.494, 8.797, 3.554], [0.682, 1.325, 10.382], [1.972, 9.078, 6.956], [0.063, 2.725, 5.276], [5.814, 2.832, 5.175], [1.488, 6.543, 7.061], [2.134, 7.665, 4.595], [3.855, 1.235, 6.235], [9.371, 6.495, 7.996], [7.709, 8.827, 0.044], [8.21, 6.154, 10.473], [3.664, 3.701, 0.489], [1.138, 2.078, 2.59], [1.281, 1.286, 7.316], [1.784, 10.09, 1.562], [3.243, 2.836, 3.929], [6.755, 0.442, 2.323], [10.554, 6.909, 1.945], [8.038, 8.788, 8.101], [5.489, 10.359, 0.113], [2.903, 3.693, 8.04], [5.187, 8.047, 2.162], [9.524, 0.655, 2.576], [1.669, 10.525, 4.642], [2.472, 7.708, 1.835], [2.671, 9.473, 9.747], [6.064, 2.427, 10.291], [5.883, 2.904, 2.355], [2.066, 4.665, 5.473], [7.513, 7.881, 4.781], [4.108, 5.966, 3.625], [4.681, 7.97, 4.978], [5.728, 5.351, 1.285], [8.066, 1.703, 5.857], [5.179, 4.902, 9.012], [7.847, 5.933, 2.582], [4.668, 5.017, 6.142], [9.968, 7.483, 5.647], [0.32, 9.144, 9.012]], "Ta": [[9.884, 1.485, 6.507], [4.401, 3.185, 9.423], [8.453, 10.173, 1.526], [0.814, 9.029, 5.337]], "Zr": [[10.108, 2.317, 1.327], [5.989, 1.115, 6.681], [3.359, 6.57, 5.934], [3.654, 3.294, 6.004], [3.011, 0.105, 7.691], [10.554, 5.44, 6.275], [9.267, 7.031, 3.62], [4.251, 4.388, 2.446], [1.858, 7.617, 8.714], [7.079, 1.909, 3.93], [1.05, 3.818, 3.729], [9.319, 8.011, 9.572], [6.772, 7.192, 1.118], [6.514, 4.654, 7.094], [6.022, 8.957, 3.916], [7.472, 4.233, 1.58], [9.388, 4.82, 9.277], [2.673, 0.896, 3.169], [7.981, 7.346, 6.647], [1.239, 5.637, 0.922], [6.316, 9.469, 9.064], [1.269, 2.656, 8.829], [3.838, 9.434, 1.048]]}}, "run_times": ["melt and quench on the learned potential PET-MAD-S 1.6 (with VASP's single points, to correct its pressure), 6 runs (98 to 104 atoms): 5,876 to 8,435 s each on 4 vCPUs (AMD EPYC).", "r²SCAN+rVV10 relaxation in VASP, 6 runs (98 to 104 atoms): 246 to 1,014 s each on 16 vCPUs (AMD EPYC, Intel Xeon).", "r²SCAN response to a field in VASP, 4 runs (101 to 104 atoms): 754 to 1,542 s each on 16 vCPUs (AMD EPYC, Intel Xeon).", "r²SCAN+rVV10 force constants in VASP, 4 runs (101 to 104 atoms): 505 to 676 s each on 16 vCPUs (AMD EPYC, Intel Xeon).", "r²SCAN+rVV10 elastic constants in VASP, 6 runs (98 to 104 atoms): 793 to 1,121 s each on 16 vCPUs (AMD EPYC).", "HSE06 levels in VASP, 4 runs (101 to 104 atoms): 171 to 269 s each on 16 vCPUs (AMD EPYC, Intel Xeon).", "r²SCAN optical spectrum in VASP, 4 runs (101 to 104 atoms): 671 to 885 s each on 16 vCPUs (AMD EPYC, Intel Xeon)."]}